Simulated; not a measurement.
{"subject": "BAs with Te on 6.25% of the As sites (2.3×10²¹ cm⁻³)", "series": ["Dopants on 6.25% of the As sites of BAs (2.3×10²¹ cm⁻³)", "Te on As in BAs"], "host": {"name": "BAs", "space_group": "F-43m", "conventional_vectors_ang": {"a": [4.784, 0.0, 0.0], "b": [0.0, 4.784, 0.0], "c": [0.0, 0.0, 4.784]}, "about": "Its lattice was relaxed beforehand in our DFT code, with r²SCAN.", "conduction_edge_at": "0.80 of the way from Γ to X", "valence_edge_at": "Γ"}, "cell": {"about": "One neutral dopant in a periodic cell with the undoped lattice, so the dopants form an ordered array, all of them substitutional, with no pairs, clusters or compensating defects. It doesn't show whether so much can be dissolved, or how much of it would be active in a real sample. In particular, one neutral dopant can't form a negative DX centre by taking another's electron.", "formula": "B16As15Te", "nearest_dopants_apart_ang": 8.3, "vectors_ang": [[-4.784, 4.784, 4.784], [4.784, -4.784, 4.784], [4.784, 4.784, -4.784]]}, "structure": {"method": "r²SCAN in VASP 6.6.1 (our patched build), on a k-mesh of 4×4×4, shifted off Γ, with our own optimiser. PBEsol first relaxed 6 starts with no symmetry in a cell of 64 atoms: the dopant on its site, with its neighbours moved out or in, with a bond broken in either of two ways, and shaken. r²SCAN then relaxed the lowest few there, each with the symmetry that it nearly had, and the best once more with no symmetry and a bond stretched. The lowest, and up to three others that might be lower at this concentration, were then relaxed in this cell. A form with less symmetry is taken only if it's lower by about 0.03 eV. In r²SCAN, a dopant whose valence differs from the replaced atom's began with a moment, and unless one is given lost it, or was lower without it. A hybrid's own relaxation, which wasn't run, might trap a carrier that this leaves free.", "site": "As site, beside 4 B", "point_group": "-43m", "keeps_the_site's_symmetry": true, "dopant's_move_ang": 0.0, "bonds_ang": ["B 2.223", "B 2.223", "B 2.223", "B 2.223"], "the_replaced_atom's_bonds_ang": ["B 2.072", "B 2.072", "B 2.072", "B 2.072"], "atoms_near_the_dopant_ang": ["Te 0.000 0.000 0.000", "B -1.284 -1.284 -1.283", "B 1.283 1.284 -1.283", "B 1.283 -1.283 1.284", "B -1.284 1.284 1.284", "As -0.002 -2.415 2.415", "As -0.002 2.415 -2.415", "As -2.415 -0.002 2.415", "As 2.415 2.415 0.002", "As 2.415 0.002 2.415", "As -2.415 2.415 -0.002", "As 0.002 2.415 2.415", "As 0.002 -2.415 -2.415", "As 2.415 -0.002 -2.415", "As 2.415 -2.415 -0.002", "As -2.415 0.002 -2.415", "As -2.415 -2.415 0.002", "B 1.185 -1.185 -3.589", "B 1.185 -3.589 -1.185", "B 1.185 3.589 1.185", "B 1.185 1.185 3.589", "B -1.185 -3.589 1.185", "B 3.589 -1.185 -1.185", "B -1.185 1.185 -3.589", "B -3.589 -1.185 1.185", "B -3.589 1.185 -1.185", "B -1.185 3.589 -1.185", "B -1.185 -1.185 3.589", "B 3.589 1.185 1.185"]}, "lattice_strain": {"method": "r²SCAN in VASP 6.6.1 (our patched build): the doped cell's stress, less the undoped cell's and corrected for the plane waves' cutoff and the forces left on its atoms, over the host's stiffness. This is the strain that would free the cell, to first order, averaged over the dopant's orientations. It includes the free carriers' own effect. The bands below are at the undoped lattice, and the gap's further change is the undoped host's under this strain, in r²SCAN.", "known_error": "Against measured lattices, for 17 dopants in Si, Ge, diamond, GaAs, GaSb and two oxides, the median error in the strain over the dopants' density was 0.25 Å³, or 9%, with every sign right, which passed our check. In those oxides, Nb's in SrTiO₃ was 1% too large, and Sn's in In₂O₃ 37% too small. It has no layered host.", "mean_linear_strain_percent": 0.645, "linear_strain_over_the_dopants'_density_ang3": 2.82, "gap's_further_change_eV": 0.02}, "bands": {"method": "Each method is a self-consistent run in VASP 6.6.1 (our patched build) on the structure above, with a Gaussian smearing of 0.08 eV and no spin–orbit coupling. Our own script unfolds its orbitals by projecting them on the host's Bloch states. A doped cell's band edge is where most of the weight of the host's edge state has gone, so the dopant's own states may lie in the gap beyond it. Where the dopant splits degenerate states, an edge or valley is the mean of those that fold onto one k-point of the cell. Changes are from the same cell with no dopant, and an edge's own shift is against the mean potential at the cores of the host's atoms beyond the dopant's neighbours. A share on an atom is that of the weight within all the atoms' spheres. Carriers count as free where over half of their orbital (or 35%, if that gives a whole number of them) lies on the host's few states nearest the edge, or nearly all on its nearest dozen, and the edge itself holds some. Two filled orbitals that share one such state evenly count as one. The plane waves reach 330 eV, with the PAW files As_GW, B_GW and Te_GW. The undoped host's Fermi surface for that many carriers comes from fine k-meshes of its primitive cell, in the same method, at 0 K, and gives the rigid bands' values. The unfolded band's shift and slope at 4 pairs of k-points then give the values with the dopant, and those with the same carriers in a uniform background in its place. Those points lie away from the array's Bragg planes, on HSE06's surface for the nearest of 0.5, 1, 2 or 3 carriers in the cell. An ordered array also slows an orbital just by mixing in the host's states that it folds nearby, as a random alloy wouldn't. So the slope is divided by that which the same mixture of up to 14 of the nearest would have in the rigid bands. The Fermi level and the edges keep the array's repulsion between those states, except among nearly level ones, whose mean is taken. The optical mass is ne²/ε₀ωp², with ωp unscreened, so a measured plasma edge lies lower by about √ε∞. It has no enhancement by phonons. None of these functionals has the carriers' dynamical screening, which narrows a real doped crystal's gap, and only the hybrid has part of their exchange. The array folds host states near the conduction edge onto each other, and the dopant's self-consistent potential mixes them. The scattering potential is the root-mean-square matrix element between those that first become nearly level, about 0.22 eV from the edge and 1.31 Å⁻¹ apart, times the cell's volume. Where a second band is nearly level at the same wavevector, the mean includes the element with it too, which may be zero by symmetry. In the Born approximation the rate of scattering between them goes as its square. It isn't a mobility, and says nothing of scattering between other states. It's left out where the dopant mixes them strongly with further levels.", "known_error": "The masses missed our check against measured plasma energies: for 10 pairs of host and dopant, HSE06's median error was 32%, and the meta-GGAs' 19 to 34%. In HSE06, Mo in In₂O₃ got no mass, and counts as a miss. P in Ge was within 1%, Sn in In₂O₃ about 10% too light, C in GaAs 45% too heavy, and Nb in SrTiO₃ 65% too light. Two labs' masses for Al in ZnO themselves differ by a factor of 1.8. The rise of the absorption edge, or of the Fermi level over the valence edge, missed our check: for 10 donors in oxides and GaN, HSE06's was always above the measured one, by a median of 0.24 eV, or 82%, and the meta-GGAs' by 0.23 to 0.29 eV. It had the right order in 39 of the 41 pairs of one lab's samples that differ by over 0.05 eV. The gap's narrowing by carriers missed our check: for Si in β-Ga₂O₃ and Zn in GaAs, HSE06 gave only about 12% of that inferred from measurements, and the meta-GGAs about 5%. In our tests on F in ZnO and Al in Si, a cutoff of 620 eV with finer grids moved the meta-GGAs' change of gap, Fermi level and mass by at most 1%. For Al in 54 atoms of Si, a finer k-mesh moved HSE06's by 3%, 1% and under 1%. The array's shape matters. For 147 dopants in two shapes of cell, scaled to one concentration, r²SCAN's change of gap differed by a median of 0.012 eV (28% of it), and for one in ten by over 0.04 eV, or more than its own size. Between two shapes of cell, for 120 donors and acceptors in r²SCAN, the dopant's effect on the Fermi level differed by a median of 0.006 eV (2% of its depth), and for one in ten by over 0.04 eV (9%). Its effect on the mass differed by under 4% of the mass for nine in ten.", "HSE06, a screened hybrid": {"k_mesh": "3×3×3, through Γ", "spin": "It was run without spin.", "outcome": "Each dopant gives 1 free electron to the host's conduction band, or 2.3×10²¹ cm⁻³.", "undoped_gap_eV": 1.82, "gap_change_eV": -0.113, "conduction_edge": {"shift_eV": -0.211, "weight_kept_percent": 99, "on_the_dopant_percent": 9.5}, "valence_edge": {"shift_eV": -0.098, "weight_kept_percent": 99, "on_the_dopant_percent": 4.4}, "free_electrons": {"with_the_dopant": {"fermi_level_above_the_conduction_edge_eV": 0.456, "fermi_level_above_the_valence_edge_eV": 2.163, "optical_mass_in_electron_masses": 0.387, "unscreened_plasma_energy_eV": 2.85}, "undoped_in_a_uniform_background": {"gap_change_eV": -0.066, "fermi_level_above_the_conduction_edge_eV": 0.459, "optical_mass_in_electron_masses": 0.384, "unscreened_plasma_energy_eV": 2.86}, "undoped_with_rigid_bands": {"fermi_level_above_the_conduction_edge_eV": 0.45, "optical_mass_in_electron_masses": 0.391, "unscreened_plasma_energy_eV": 2.84, "states_at_the_fermi_level_per_eV_cm3": 9.2e+21}}, "band_at_the_fermi_surface": {"slope_over_the_undoped_band's": 1.01, "at_each_pair_of_k_points": [1.01, 1.01, 1.01, 1.01], "with_only_the_seven_nearest_put_down_to_the_array": 1.01, "with_the_array's_own_slowing": 1.0, "weight_kept_percent": 98, "on_the_dopant_percent": 9.7, "mostly_in_its_shell": "d", "on_the_replaced_atom_when_undoped_percent": 3.5}, "scattering_potential_for_electrons_eV_ang3": 10.0}, "r²SCAN, a meta-GGA": {"k_mesh": "6×6×6, shifted off Γ", "spin": "It was run without spin.", "outcome": "Each dopant gives 1 free electron to the host's conduction band, or 2.3×10²¹ cm⁻³.", "undoped_gap_eV": 1.364, "gap_change_eV": -0.066, "conduction_edge": {"shift_eV": -0.168, "weight_kept_percent": 99, "on_the_dopant_percent": 9.5}, "valence_edge": {"shift_eV": -0.102, "weight_kept_percent": 99, "on_the_dopant_percent": 4.3}, "free_electrons": {"with_the_dopant": {"fermi_level_above_the_conduction_edge_eV": 0.439, "fermi_level_above_the_valence_edge_eV": 1.737, "optical_mass_in_electron_masses": 0.405, "unscreened_plasma_energy_eV": 2.79}, "undoped_in_a_uniform_background": {"gap_change_eV": -0.019, "fermi_level_above_the_conduction_edge_eV": 0.442, "optical_mass_in_electron_masses": 0.402, "unscreened_plasma_energy_eV": 2.8}, "undoped_with_rigid_bands": {"fermi_level_above_the_conduction_edge_eV": 0.44, "optical_mass_in_electron_masses": 0.402, "unscreened_plasma_energy_eV": 2.8, "states_at_the_fermi_level_per_eV_cm3": 9.4e+21}, "rigid_bands'_change_with_spin_orbit_coupling": {"fermi_level's_depth_eV": 0.0, "optical_mass_percent": 0}}, "band_at_the_fermi_surface": {"slope_over_the_undoped_band's": 0.99, "at_each_pair_of_k_points": [0.99, 0.99, 0.99, 1.0], "with_only_the_seven_nearest_put_down_to_the_array": 0.99, "with_the_array's_own_slowing": 0.99, "weight_kept_percent": 98, "on_the_dopant_percent": 9.7, "mostly_in_its_shell": "d", "on_the_replaced_atom_when_undoped_percent": 3.4}, "scattering_potential_for_electrons_eV_ang3": 8.0}, "TASK, a meta-GGA made for band gaps": {"k_mesh": "6×6×6, shifted off Γ", "spin": "It was run without spin.", "outcome": "Each dopant gives 1 free electron to the host's conduction band, or 2.3×10²¹ cm⁻³.", "undoped_gap_eV": 1.574, "gap_change_eV": -0.089, "conduction_edge": {"shift_eV": -0.19, "weight_kept_percent": 99, "on_the_dopant_percent": 9.3}, "valence_edge": {"shift_eV": -0.101, "weight_kept_percent": 99, "on_the_dopant_percent": 4.5}, "free_electrons": {"with_the_dopant": {"fermi_level_above_the_conduction_edge_eV": 0.466, "fermi_level_above_the_valence_edge_eV": 1.951, "optical_mass_in_electron_masses": 0.387, "unscreened_plasma_energy_eV": 2.85}, "undoped_in_a_uniform_background": {"gap_change_eV": -0.039, "fermi_level_above_the_conduction_edge_eV": 0.468, "optical_mass_in_electron_masses": 0.385, "unscreened_plasma_energy_eV": 2.86}, "undoped_with_rigid_bands": {"fermi_level_above_the_conduction_edge_eV": 0.464, "optical_mass_in_electron_masses": 0.386, "unscreened_plasma_energy_eV": 2.85, "states_at_the_fermi_level_per_eV_cm3": 8.9e+21}}, "band_at_the_fermi_surface": {"slope_over_the_undoped_band's": 1.0, "at_each_pair_of_k_points": [0.99, 1.0, 1.0, 1.0], "with_only_the_seven_nearest_put_down_to_the_array": 0.99, "with_the_array's_own_slowing": 0.99, "weight_kept_percent": 98, "on_the_dopant_percent": 9.4, "mostly_in_its_shell": "d", "on_the_replaced_atom_when_undoped_percent": 3.5}, "scattering_potential_for_electrons_eV_ang3": 7.0}, "LAK, a meta-GGA made for gaps and bonding": {"k_mesh": "6×6×6, shifted off Γ", "spin": "It was run without spin.", "outcome": "Each dopant gives 1 free electron to the host's conduction band, or 2.3×10²¹ cm⁻³.", "undoped_gap_eV": 1.714, "gap_change_eV": -0.08, "conduction_edge": {"shift_eV": -0.18, "weight_kept_percent": 99, "on_the_dopant_percent": 10.0}, "valence_edge": {"shift_eV": -0.101, "weight_kept_percent": 99, "on_the_dopant_percent": 4.2}, "free_electrons": {"with_the_dopant": {"fermi_level_above_the_conduction_edge_eV": 0.434, "fermi_level_above_the_valence_edge_eV": 2.069, "optical_mass_in_electron_masses": 0.421, "unscreened_plasma_energy_eV": 2.73}, "undoped_in_a_uniform_background": {"gap_change_eV": -0.019, "fermi_level_above_the_conduction_edge_eV": 0.437, "optical_mass_in_electron_masses": 0.418, "unscreened_plasma_energy_eV": 2.75}, "undoped_with_rigid_bands": {"fermi_level_above_the_conduction_edge_eV": 0.436, "optical_mass_in_electron_masses": 0.418, "unscreened_plasma_energy_eV": 2.74, "states_at_the_fermi_level_per_eV_cm3": 9.3e+21}}, "band_at_the_fermi_surface": {"slope_over_the_undoped_band's": 0.99, "at_each_pair_of_k_points": [0.98, 0.99, 0.99, 0.99], "with_only_the_seven_nearest_put_down_to_the_array": 0.99, "with_the_array's_own_slowing": 0.99, "weight_kept_percent": 98, "on_the_dopant_percent": 10.0, "mostly_in_its_shell": "d", "on_the_replaced_atom_when_undoped_percent": 3.5}, "scattering_potential_for_electrons_eV_ang3": 5.0}, "agreement": "The methods agree on the number of free carriers. At the undoped lattice the gap narrows in HSE06, r²SCAN, TASK and LAK. Against the rigid bands', the optical mass changes by no more than 8% in HSE06, r²SCAN, TASK and LAK."}, "run_times": ["PBEsol relaxation of a doped cell in VASP, 6 runs (64 atoms): 193 to 363 s each on 8 vCPUs (AMD EPYC).", "r²SCAN relaxation of a doped cell in VASP (64 atoms): 207 s on 16 vCPUs (Intel Xeon).", "r²SCAN relaxation of a doped cell in VASP (64 atoms): 541 s on 32 vCPUs (AMD EPYC).", "r²SCAN relaxation of a doped cell in VASP (32 atoms): 176 s on 8 vCPUs (AMD EPYC).", "r²SCAN bands of the doped cell in VASP (32 atoms): 163 s on 8 vCPUs (AMD EPYC).", "r²SCAN stress of the doped cell in VASP (32 atoms): 221 s on 8 vCPUs (AMD EPYC).", "r²SCAN stress of the undoped cell in VASP (32 atoms): 250 s on 8 vCPUs (AMD EPYC).", "r²SCAN bands of the undoped cell in VASP (32 atoms): 164 s on 8 vCPUs (AMD EPYC).", "r²SCAN bands of the undoped cell with carriers in a uniform background in VASP (32 atoms): 235 s on 8 vCPUs (AMD EPYC).", "TASK bands of the doped cell in VASP (32 atoms): 247 s on 8 vCPUs (AMD EPYC).", "TASK bands of the undoped cell in VASP (32 atoms): 152 s on 8 vCPUs (AMD EPYC).", "TASK bands of the undoped cell with carriers in a uniform background in VASP (32 atoms): 205 s on 8 vCPUs (Intel Xeon).", "LAK bands of the doped cell in VASP (32 atoms): 365 s on 8 vCPUs (AMD EPYC).", "LAK bands of the undoped cell in VASP (32 atoms): 223 s on 8 vCPUs (Intel Xeon).", "LAK bands of the undoped cell with carriers in a uniform background in VASP (32 atoms): 245 s on 8 vCPUs (AMD EPYC).", "HSE06 bands of the doped cell in VASP (32 atoms): 754 s on 32 vCPUs (AMD EPYC).", "HSE06 bands of the undoped cell in VASP (32 atoms): 445 s on 32 vCPUs (AMD EPYC).", "HSE06 bands of the undoped cell with carriers in a uniform background in VASP (32 atoms): 426 s on 32 vCPUs (AMD EPYC)."]}